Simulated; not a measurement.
{"formula": "RbK2TaSe4", "space_group": "I-42m", "property": "band gap", "method": {"name": "HSE06, without phonons or spin–orbit coupling, but for the values that name the coupling", "program": "dft", "known_error": "In our tests on 150 semiconductors to which it gave 1 to 4 eV, HSE06 missed the measured gap by 0.3 eV on average, and was up to about 1 eV too narrow in ionic ones."}, "notes": ["The change that spin–orbit coupling makes to the gap is from HSE06 made self-consistent with it.", "In our tests on 16 gaps under 4 eV, HSE06 with the coupling was 0.2 eV narrower than measured on average, and it can be 1 eV narrower in an ionic crystal.", "Coordinates of k are in the reciprocal axes of the conventional cell."], "values": {"band_gap_eV": 2.81, "gap_type": "direct", "valence_top_at": "zone-boundary point k = (0, 0, 1)", "conduction_bottom_at": "zone-boundary point k = (0, 0, 1)", "least_direct_gap_eV": 2.81, "band_gap_with_spin_orbit_eV": 2.75, "least_direct_gap_with_spin_orbit_eV": 2.75}, "structure": {"cell": {"a": 7.946, "c": 8.238}, "sites": [["Rb", "2a", 0, 0, 0], ["K", "4c", 0, 0.5, 0], ["Ta", "2b", 0, 0, 0.5], ["Se", "8i", 0.1757, 0.1757, 0.3324]], "relaxed_in": "r²SCAN+rVV10", "starting_structure": "a calculated one from the Open Quantum Materials Database"}, "ground_state": {"method": "r²SCAN+rVV10", "program": "dft", "energy_above_hull_meV_per_atom": 25, "band_gap_eV": 2.28, "band_gap_with_spin_orbit_eV": 2.22, "magnetic_order": "none"}, "run_times": {"this_property": ["HSE06 single point, 2 runs (8 atoms): 18 s (16 k-points) and 27 s (32 k-points) on 16 vCPUs (Intel Xeon).", "HSE06+SOC single point (8 atoms, 16 k-points): 1.9 min on 16 vCPUs (Intel Xeon).", "Together these used 43 vCPU-minutes."]}}